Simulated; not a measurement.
{"material": "amorphous C₆₂H₃₈ at 2.084 g/cm³", "family": "covalent amorphous films", "design": {"base": "C", "second": "H", "second_percent": 38, "third": null, "third_percent": 0, "fourth": null, "fourth_percent": 0, "packing": 81}, "nominal_atomic_percent": {"C": 62.0, "H": 38.0}, "method": "One cell of this glass, which learned potentials quenched from the melt and DFT then relaxed. One cell's values scatter about the glass's. Springs hindered gas molecules from forming while it was hot, and where there is Si they also hinder any O from bonding to C or H. The density is an input. So fast a quench leaves far more dangling bonds than a real film has, and the composition may really crystallise or unmix. VASP then calculated the cells in r²SCAN+rVV10 at one k-point, without spin. A cell counts as relaxed if no force is over 0.15 eV/Å. A learned potential proposes how the ions follow a strain or a field, and directions in which it slides are pinned. That can leave one cell's modulus a fifth too high. The moduli are Voigt's averages, an upper bound. Neighbours are counted within 0.4 Å of the sum of their covalent radii but not across four-membered rings, and their means are over the atoms other than hydrogen. The mean bond length averages each kind of bond's median, and leaves out bonds to hydrogen. The formation energy is from the elements' crystals and molecules, whose runs had their own cutoff and k-meshes, with no correction. The electrons' responses are plain r²SCAN's. The spectrum is of independent electrons on a finer mesh, with the empty bands raised by HSE06's shift. The index is at 633 nm, from ε∞ in a finite field, with that spectrum's dispersion. A defect's absorption can pull a cell's index below √ε∞.", "check_against_measurements": {"summary": "Against measurements on deposited films, at their measured densities, this method's mean error, and its root-mean-square error in a change, were: Young's modulus 15% high and 31% (9 cases, and 4 with no value); index 31% high and 76% (10 cases, and 7 with no value); dielectric constant κ 4% low and 23% (13 cases, and 1 with no value). Over amorphous materials of all sorts, they were 1% high and 2% for 50 bond lengths, and 1% high and 13% for 53 coordination numbers. The index did no better than predicting no change. No formation energy or thermal conductivity was compared.", "properties": {"Young's modulus": {"bar": "missed, with an error in a change of 31%, against a bar of 22% and 143% for predicting no change", "least_change_taken_as_resolved": "37%"}, "dielectric constant κ": {"bar": "missed, with an error in a change of 23%, against a bar of 15% and 40% for predicting no change", "least_change_taken_as_resolved": "27%"}, "mean bond length": {"bar": "missed, with an error in a change of 2.7% among films, against a bar of 2% and 22% for predicting no change", "least_change_taken_as_resolved": "4%"}, "mean coordination number": {"bar": "missed, with an error in a change of 13% (15% among films), against a bar of 10% and 69% for predicting no change", "least_change_taken_as_resolved": "17%"}}, "failed": {"refractive index": "an error in a change of 76%, against a bar of 3.5% and 18% for predicting no change"}}, "atoms_in_the_cell": {"C": 85, "H": 52}, "density_g_per_cm3": 2.084, "youngs_modulus_gpa": 190.184, "mean_coordination": 3.388, "mean_bond_length_angstrom": 1.473, "formation_energy_ev_per_atom": 0.206, "pressure_gpa": 11.723, "bulk_modulus_gpa": 160.116, "shear_modulus_gpa": 73.034, "failures": [], "structure_from_the_learned_potential": {"cubic_cell_side_angstrom": 9.492, "positions_angstrom": {"C": [[6.412, 8.213, 1.382], [2.995, 8.789, 0.849], [1.279, 6.45, 6.041], [2.333, 4.252, 8.843], [0.963, 9.307, 9.337], [5.08, 7.477, 8.868], [5.822, 5.839, 1.042], [1.21, 2.512, 0.644], [0.03, 2.063, 9.314], [5.562, 3.819, 8.493], [5.537, 8.779, 4.685], [1.999, 7.343, 5.22], [3.274, 0.486, 4.578], [8.451, 8.712, 2.785], [1.952, 5.892, 7.112], [8.159, 2.209, 5.227], [2.869, 1.66, 6.936], [8.091, 6.342, 5.729], [9.472, 6.044, 5.332], [1.931, 0.217, 0.874], [6.254, 6.879, 2.044], [6.0, 5.161, 3.704], [6.95, 1.443, 4.639], [2.673, 7.559, 0.042], [0.329, 0.408, 7.057], [5.405, 6.623, 5.991], [2.616, 6.304, 2.219], [2.924, 4.951, 0.364], [8.394, 7.582, 3.793], [4.413, 0.648, 2.262], [1.587, 4.754, 7.786], [1.368, 7.412, 3.997], [4.254, 9.158, 1.254], [5.746, 2.343, 4.433], [0.079, 6.94, 4.126], [7.435, 5.583, 6.67], [8.527, 5.408, 9.324], [2.331, 4.57, 4.044], [3.037, 5.242, 3.098], [2.395, 0.911, 5.749], [7.475, 7.174, 4.796], [4.082, 6.798, 6.179], [7.896, 8.63, 8.088], [4.996, 1.531, 8.971], [2.793, 3.691, 5.071], [5.391, 8.639, 0.359], [0.806, 1.012, 8.336], [2.079, 1.787, 8.05], [5.537, 6.133, 9.231], [5.235, 1.82, 2.032], [4.065, 8.808, 4.921], [5.383, 2.236, 0.709], [2.357, 1.859, 2.756], [9.097, 5.478, 1.206], [1.315, 7.911, 8.914], [5.708, 3.532, 0.386], [4.974, 2.627, 7.894], [6.021, 7.317, 4.75], [2.054, 7.586, 2.764], [8.867, 8.958, 7.037], [3.359, 6.355, 7.379], [8.229, 3.646, 4.722], [6.439, 0.27, 5.469], [5.592, 2.775, 3.039], [5.787, 0.253, 8.807], [7.431, 9.02, 1.698], [7.75, 0.565, 0.712], [2.323, 2.792, 9.131], [3.342, 0.92, 3.293], [1.786, 1.428, 1.475], [1.138, 0.428, 5.863], [5.619, 5.175, 8.163], [0.014, 4.451, 4.992], [3.829, 3.674, 5.943], [8.608, 1.562, 0.903], [6.098, 5.754, 6.874], [7.286, 0.367, 8.787], [2.773, 6.272, 0.858], [3.384, 7.714, 5.387], [0.884, 4.393, 3.79], [4.003, 2.622, 6.899], [3.638, 7.504, 8.377], [5.879, 4.49, 1.373], [5.845, 4.086, 2.705], [5.574, 6.584, 3.419]], "H": [[7.269, 9.198, 5.86], [1.356, 7.824, 7.84], [9.384, 8.576, 2.243], [9.294, 5.587, 8.582], [5.823, 3.171, 5.115], [2.852, 8.306, 2.88], [7.064, 5.28, 3.866], [3.495, 8.446, 7.833], [9.482, 9.225, 0.297], [2.783, 2.859, 2.651], [1.368, 7.958, 2.022], [4.559, 4.458, 5.945], [5.583, 4.854, 4.644], [9.177, 6.5, 1.567], [3.259, 2.613, 0.156], [0.553, 5.136, 3.088], [0.611, 5.083, 1.222], [0.55, 7.225, 9.247], [7.985, 4.852, 7.23], [5.909, 0.694, 6.316], [7.747, 6.135, 9.172], [8.889, 1.846, 1.912], [7.128, 8.042, 7.598], [7.291, 6.583, 2.241], [2.059, 2.918, 5.246], [9.121, 2.87, 8.702], [8.488, 4.923, 1.916], [3.847, 5.475, 7.779], [7.546, 1.253, 8.205], [7.382, 4.126, 5.173], [3.349, 4.295, 1.109], [5.652, 9.074, 3.63], [8.087, 4.433, 9.138], [0.722, 9.383, 5.025], [7.234, 1.083, 3.656], [8.655, 0.136, 3.347], [8.316, 7.944, 8.823], [8.843, 8.347, 6.153], [5.471, 9.376, 7.837], [5.635, 7.72, 7.974], [9.075, 1.675, 4.988], [4.034, 4.887, 2.937], [0.515, 3.979, 5.828], [0.732, 3.437, 3.294], [8.092, 2.221, 6.32], [8.057, 3.622, 3.644], [0.979, 3.382, 1.245], [3.983, 1.137, 9.048], [4.512, 6.742, 3.335], [4.866, 1.811, 4.749], [0.793, 4.123, 7.425], [1.539, 1.958, 3.475]]}}, "structure_relaxed_by_dft": {"cubic_cell_side_angstrom": 9.492, "positions_angstrom": {"C": [[6.404, 8.208, 1.383], [2.968, 8.773, 0.886], [1.28, 6.473, 6.039], [2.338, 4.252, 8.842], [0.951, 9.314, 9.333], [5.055, 7.472, 8.877], [5.827, 5.828, 1.046], [1.19, 2.522, 0.631], [0.005, 2.078, 9.299], [5.595, 3.803, 8.483], [5.558, 8.79, 4.71], [2.013, 7.342, 5.215], [3.266, 0.487, 4.574], [8.448, 8.744, 2.784], [1.952, 5.897, 7.112], [8.2, 2.233, 5.204], [2.868, 1.632, 6.946], [8.091, 6.35, 5.738], [9.476, 6.06, 5.325], [1.912, 0.215, 0.885], [6.253, 6.875, 2.05], [6.03, 5.154, 3.701], [6.981, 1.462, 4.641], [2.642, 7.554, 0.052], [0.31, 0.407, 7.045], [5.412, 6.612, 5.991], [2.633, 6.261, 2.203], [2.973, 4.948, 0.329], [8.403, 7.601, 3.79], [4.416, 0.64, 2.26], [1.561, 4.782, 7.799], [1.388, 7.398, 3.982], [4.249, 9.14, 1.274], [5.763, 2.348, 4.449], [0.079, 6.959, 4.124], [7.434, 5.552, 6.665], [8.51, 5.447, 9.331], [2.347, 4.532, 4.027], [3.06, 5.19, 3.089], [2.384, 0.887, 5.747], [7.48, 7.177, 4.804], [4.094, 6.795, 6.173], [7.887, 8.619, 8.081], [4.99, 1.516, 8.978], [2.796, 3.651, 5.064], [5.38, 8.632, 0.361], [0.79, 1.01, 8.33], [2.07, 1.772, 8.046], [5.49, 6.119, 9.241], [5.246, 1.809, 2.035], [4.071, 8.825, 4.936], [5.373, 2.228, 0.716], [2.358, 1.872, 2.747], [9.079, 5.497, 1.218], [1.271, 7.893, 8.953], [5.728, 3.519, 0.38], [4.971, 2.609, 7.893], [6.024, 7.318, 4.753], [2.069, 7.544, 2.752], [8.862, 8.95, 7.033], [3.353, 6.377, 7.379], [8.244, 3.671, 4.705], [6.479, 0.284, 5.48], [5.609, 2.769, 3.046], [5.783, 0.244, 8.802], [7.427, 9.022, 1.688], [7.747, 0.57, 0.707], [2.314, 2.788, 9.135], [3.344, 0.933, 3.295], [1.756, 1.425, 1.478], [1.119, 0.428, 5.847], [5.616, 5.164, 8.163], [0.023, 4.485, 4.989], [3.832, 3.645, 5.935], [8.584, 1.592, 0.896], [6.102, 5.732, 6.879], [7.283, 0.359, 8.777], [2.776, 6.264, 0.852], [3.394, 7.725, 5.38], [0.896, 4.383, 3.788], [4.004, 2.599, 6.902], [3.611, 7.525, 8.383], [5.926, 4.477, 1.369], [5.89, 4.074, 2.703], [5.576, 6.58, 3.426]], "H": [[7.319, 9.212, 5.851], [1.246, 7.754, 7.88], [9.402, 8.659, 2.264], [9.271, 5.652, 8.59], [5.845, 3.184, 5.124], [2.881, 8.253, 2.858], [7.095, 5.297, 3.845], [3.48, 8.479, 7.851], [9.467, 9.259, 0.3], [2.787, 2.868, 2.611], [1.368, 7.903, 2.01], [4.552, 4.443, 5.93], [5.619, 4.838, 4.644], [9.164, 6.516, 1.597], [3.245, 2.605, 0.168], [0.571, 5.09, 3.047], [0.589, 5.089, 1.217], [0.508, 7.238, 9.356], [7.994, 4.83, 7.235], [5.97, 0.716, 6.341], [7.722, 6.17, 9.184], [8.876, 1.87, 1.909], [7.117, 8.044, 7.576], [7.29, 6.585, 2.24], [2.062, 2.873, 5.242], [9.099, 2.885, 8.676], [8.467, 4.926, 1.919], [3.845, 5.499, 7.789], [7.542, 1.25, 8.197], [7.392, 4.141, 5.162], [3.442, 4.302, 1.067], [5.652, 9.071, 3.649], [8.081, 4.465, 9.134], [0.68, 9.414, 4.999], [7.245, 1.103, 3.648], [8.594, 0.169, 3.366], [8.293, 7.927, 8.819], [8.827, 8.345, 6.147], [5.459, 9.369, 7.829], [5.621, 7.692, 7.984], [9.118, 1.707, 4.931], [4.078, 4.882, 2.978], [0.52, 4.015, 5.832], [0.736, 3.403, 3.338], [8.169, 2.24, 6.303], [8.076, 3.653, 3.625], [0.954, 3.388, 1.24], [3.979, 1.124, 9.063], [4.508, 6.723, 3.347], [4.898, 1.796, 4.771], [0.693, 4.215, 7.496], [1.551, 1.963, 3.481]]}}, "run_times": ["melt and quenches on learned NEPs in LAMMPS, and an anneal on PET-MAD-S 1.6, 6 runs (136 to 137 atoms): 8,360 to 8,798 s each on 4 vCPUs (AMD EPYC).", "r²SCAN+rVV10 relaxation in VASP, 6 runs (136 to 137 atoms): 298 to 541 s each on 16 vCPUs (AMD EPYC, Intel Xeon).", "r²SCAN response to a field in VASP, with no result, 2 runs: 2,312 to 3,628 s each on 16 vCPUs (AMD EPYC, Intel Xeon).", "r²SCAN+rVV10 elastic constants in VASP, 6 runs (136 to 137 atoms): 654 to 1,258 s each on 16 vCPUs (AMD EPYC, Intel Xeon).", "HSE06 levels in VASP, 4 runs (136 to 137 atoms): 48 to 93 s each on 16 vCPUs (AMD EPYC, Intel Xeon).", "r²SCAN optical spectrum in VASP, 4 runs (136 to 137 atoms): 237 to 426 s each on 16 vCPUs (AMD EPYC, Intel Xeon).", "r²SCAN response to a field in VASP, 2 runs (137 atoms): 815 to 1,288 s each on 16 vCPUs (AMD EPYC).", "r²SCAN+rVV10 force constants in VASP (137 atoms): 936 s on 16 vCPUs (AMD EPYC).", "r²SCAN+rVV10 force constants in VASP, with no result: 425 s on 16 vCPUs (Intel Xeon)."]}